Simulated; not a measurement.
{"formula": "MgCd3O4", "space_group": "P-43m", "property": "point defect", "of": {"defect": "Cd on Mg's site"}, "method": {"name": "r²SCAN supercell at one k-point, searched from several starting structures in PBEsol, relaxed in VASP, given its energies by single points in our DFT code, corrected for its size, and set against HSE06's band edges", "program": "VASP 6.6.1 for the supercells' structures, with our DFT code for their energies, our DFT code for the band edges and the permittivity, and pydefect 0.10.1 for the correction", "known_error": "This sort of defect wasn't checked systematically, but donors' levels deeper than 0.1 eV were 0.4 eV from measured ones on average, and anion vacancies' 0.6 eV; formation energies were 0.5 eV off for Schottky and Frenkel pairs, nearly all in halides, and a like calculation of neutral oxygen vacancies was 0.8 eV off. All those tests but the oxygen vacancies' had VASP's energies for the supercells, and not our DFT code's. The cells weren't relaxed again in our DFT code, which would usually change the energies only slightly."}, "notes": ["An electron that might trap itself beside it wasn't sought. Only the nearest neighbours are listed, so longer bonds may be left out.", "The remaining notes are on the crystal's structure and ground state.", "The gap of an oxide of Zn, Cd, In or tetravalent Sn in r²SCAN is often half the real one."], "caution": "Some of these results are doubtful; see the notes after them.", "values": {"host_band_gap_eV": 1.83, "stable_charges": null, "transition_levels": null, "formation_energy_with_fermi_level_at_valence_band_top_eV": {"+2": null, "0": -0.08}, "formation_energy_with_fermi_level_in_mid_gap_eV": -0.08, "growth_for_these_energies": {"favours_the_defect": "most", "chemical_potentials_from_elements_at_0_K_eV": {"Cd": 0.0, "Mg": -3.43}, "in_equilibrium_with": ["the phases into which the crystal would decompose, in its place", "solid CdO from the Materials Project", "solid MgO from the Materials Project"]}}, "structure": {"cell": {"a": 4.938}, "sites": [["Mg", "1a", 0, 0, 0], ["Cd", "3c", 0, 0.5, 0.5], ["O", "4e", 0.2315, 0.2315, 0.2315]], "relaxed_in": "r²SCAN", "starting_structure": "a calculated one from the Alexandria database"}, "ground_state": {"method": "r²SCAN", "program": "our DFT code", "energy_above_hull_meV_per_atom": 110, "magnetic_order": "none"}, "notes_on_the_results": {"notes": ["Charges from +2 to −2 were calculated, in a supercell of 64 atoms whose images lie 9.9 Å apart. There, at one mean-value k-point, away from Γ, VASP relaxed 16 defect structures with PBEsol, and then, with r²SCAN, the best at each charge that the defect held. A relaxation stops, often at its first step in the second functional, once it is predicted to gain under 4 meV more in the first or 8 meV in the second, and that gain is counted. One that runs out of steps may have up to 50 meV left. The size correction (after Kumagai and Oba) uses a static permittivity of 9.4.", "Aligned by the mean electrostatic potential, HSE06's valence-band top lies 0.70 eV below r²SCAN's, and its conduction-band bottom 0.27 eV above r²SCAN's, whose gap is 0.85 eV with the supercell's settings. Unless it is said below, a deep level stays put while those edges move, so its depth changes by that edge's shift.", "The formation energies and levels are from single points in our DFT code with r²SCAN, at the same k-point, on the structures that VASP relaxed: the perfect cell's and the defect's at charges of +2 and 0. The elements' energies are our DFT code's too, as the chemical potentials are. The structures, the spins and the orbitals that decide which states count are VASP's. So are r²SCAN's own gap and band edges above.", "It isn't known whether the defect can turn positive.", "At a charge of 0, it has 4 O at 2.17 Å, where Mg had 4 O at 1.98 Å.", "At a charge of +2 it or the atoms near it can rearrange, but the best such structure that was found didn't come out stable: it has 4 O at 2.09 to 2.32 Å, where Mg had 4 O at 1.98 Å, and lies 0.8 Å off the site, and 2 O atoms have moved 0.9 Å off their sites, and two O have formed a bond of 1.52 Å.", "These energies put the crystal 110 meV per atom above its competing phases of other formulas, so it is taken as level with them, which narrows the chemical potentials' range or fixes them.", "O₂ is taken as no richer than at 1000 K and 1 bar, and all else is at 0 K. No growth is in equilibrium with so unstable a crystal. Its own atoms' chemical potentials are on average 0.11 eV higher than those that are used, and one element's may be many times that, which would shift the formation energies, but not the levels. When neutral it costs about nothing, so it mixes freely with the host.", "With two or more holes, this defect may have a lower structure than the search found, since the atoms around it can then bond or move in more ways than were tried. So the values that this is likeliest to change aren't given, and the others are for the structures that were found.", "The remaining notes are on the crystal's structure and ground state.", "Another structure of this formula, one built by analogy with a form of CaCd₃O₄, in space group Cmmm, lies 49 meV per atom below the crystal."]}, "run_times": {"this_property": ["Our DFT code, r²SCAN single point, 4 runs: from 4 s (8 atoms, 5×5×5 k-mesh) to 84 s (64 atoms, 1 k-point) on 4 vCPUs, summing to 3.1 min.", "Our DFT code, HSE06 single point (8 atoms, 128 k-points): 15 s on 16 vCPUs (AMD EPYC).", "Our DFT code, HSE06 single point with band energies (8 atoms, 128 k-points, bands at 1 k-point): 24 s on 16 vCPUs (AMD EPYC).", "Our DFT code, r²SCAN single point with band energies (8 atoms, 256 k-points, bands at 4 k-points): 8 s on 4 vCPUs (AMD EPYC).", "Our DFT code, r²SCAN DFPT Γ-point phonons, permittivity and Born charges with their ground state (8 atoms, 256 k-points, further k-points of its own for the field's response): 47 s on 16 vCPUs (AMD EPYC).", "pydefect, finite-size charge corrections, 14 runs: 2 to 4 s each on 4 vCPUs, summing to 32 s.", "Its runs, timed or not, include those on the perfect crystal, and any on an element, but not those behind its hull of competing phases."]}}